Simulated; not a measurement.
{"formula": "Na2Mo2O7", "space_group": "Cmce", "property": "lattice thermal conductivity", "of": {"temperature_K": 600}, "method": {"name": "the phonons' Boltzmann equation with three-phonon, four-phonon and isotope scattering, and wave-like tunnelling between branches, on forces from r²SCAN", "program": "The DFT code, phono3py 4.13 and FourPhonon 1.3, with our own scripts for the force constants", "known_error": "In our tests near 300 K, some in PBEsol, crystals that were too anharmonic for this method or had imaginary modes came out at 0.3 to 4 times the measured value."}, "notes": ["The crystal is taken as perfectly ordered, and any mixing of its elements on one kind of site, as in a solid solution, would usually lower the conductivity, and greatly if their masses differ widely.", "An element's sites are numbered in the order in which the structure lists them.", "Wavevectors q are in the reciprocal axes of the conventional cell.", "The remaining notes are on the crystal's structure and ground state.", "In a wide-gap oxide of Ti, V, Nb, Ta, Mo or W, the gap in r²SCAN is typically 0 to 15% below the measured edge of absorption, by our tests."], "caution": "Some of these results are doubtful; see the notes after them.", "structure": {"cell": {"a": 7.178, "b": 11.849, "c": 14.745}, "sites": [["Na", "8d", 0.2475, 0, 0], ["Na", "8f", 0, 0.1775, 0.1552], ["Mo", "8e", 0.25, 0.416, 0.25], ["Mo", "8f", 0, 0.2473, 0.9159], ["O", "8f", 0, 0.1243, 0.7184], ["O", "8f", 0, 0.1233, 0.4714], ["O", "8f", 0, 0.1394, 0.9981], ["O", "16g", 0.2001, 0.0063, 0.1619], ["O", "16g", 0.2015, 0.2334, 0.8455]], "relaxed_in": "r²SCAN", "starting_structure": "a calculated one from the Materials Project"}, "values": {"conductivity_W_per_m_K": null}, "ground_state": {"method": "r²SCAN", "program": "dft", "energy_above_hull_meV_per_atom": 0, "magnetic_order": "none"}, "notes_on_the_results": {"notes": ["The conductivity isn't settled, since at 600 K the calculated widths of its phonons are on average 9.4% of their frequencies, and we trust this perturbation theory only up to 8%. Without four-phonon scattering, whose calculated rates are unsure once they are so high, the mean width would be 6.0%. The fitted force constants give no imaginary phonon.", "The solution itself came to 1.16 W/(m K), as a mean over directions. That and the figures below may be far off, and count as no values. In our tests, crystals that were too anharmonic mostly came out at 0.4 to 0.9 times their measured conductivities, but CuI at 4 times. The force constants were fitted to the forces in 36 randomly displaced supercells, with Born charges found by perturbation theory with r²SCAN.", "By direction, the solution came to 1.71 W/(m K) along a, 0.86 along b and 0.90 along c.", "The heat capacity is 2.66 MJ/(m³ K). In displacements as large as classical thermal motion's, the cubic forces are 22% of the harmonic ones. The strongest bonds set that figure, which says little of a loosely held atom. Over all the modes, most of which carry little heat, the phonons' widths are on average 9.4% of their frequencies, and would be 6.0% without four-phonon scattering. Four-phonon collisions make 24% of the scattering of those that carry the heat.", "Half of the heat is carried by phonons below 65 cm⁻¹, and nine tenths below 681, in a spectrum that reaches 976. Half is carried by free paths of over 2.5 nm, in modes that hold 1.8% of the heat capacity. Half is carried by phonons that are faster than 2.3 km/s, and half by those that live longer than 1.3 ps. These medians follow whichever modes still carry the heat, so more scattering can raise them.", "By frequency, in steps of 100 cm⁻¹ from zero, the shares of the heat are 65, 8, 3, 3, 2, 0, 12 and 3%, with 4% above 800. By branch, counted from the lowest at each wavevector, the first 6 carry 18, 15, 6, 4, 8 and 4%, and the other 126 together 45%.", "These are the 8 modes with the largest shares of the heat on this mesh of 90 wavevectors, each with its number of equivalent wavevectors, its frequency, speed and lifetime, and their joint share: branch 2 at q = (0, 0, 1/3), ×2, 18 cm⁻¹, 2.3 km/s, 20 ps, 4.2%; branch 1 at q = (1/5, 0, 0), ×2, 23 cm⁻¹, 2.5 km/s, 12 ps, 3.8%; branch 5 at q = (1/5, 0, 1/3), ×4, 62 cm⁻¹, 3.9 km/s, 2.1 ps, 2.5%; branch 3 at q = (0, 1/3, 0), ×2, 41 cm⁻¹, 4.0 km/s, 3.0 ps, 2.5%; branch 2 at q = (1/5, 1/3, 1/3), ×8, 41 cm⁻¹, 2.3 km/s, 3.1 ps, 2.3%; branch 5 at q = (1/5, 0, 0), ×2, 57 cm⁻¹, 4.5 km/s, 2.0 ps, 2.1%; branch 1 at q = (0, 1/3, 0), ×2, 18 cm⁻¹, 1.8 km/s, 12 ps, 2.0%; branch 2 at q = (1/5, 1/3, 0), ×4, 37 cm⁻¹, 2.3 km/s, 4.3 ps, 1.9%. The modes nearest Γ also stand for the longer waves that the mesh misses, so their shares, and those of the lowest frequencies, depend on the mesh. The four-phonon rates are sampled at random, so the lifetime and share of a mode that is scattered mostly that way can be far off.", "It would be 21% higher without four-phonon scattering, the same with one isotope of each element, and the same by relaxation times, which treat every collision as resisting the flow. Tunnelling between modes gives 50% of it, or 0.57 W/(m K), which is left out of the shares of the heat above. Our own correction for the longest sound waves, which phono3py's mesh samples poorly, gives 7% of the conductivity. In grains of 100 nm, whose walls scatter every phonon, it is 1.12 W/(m K), or 97% as much. That includes 0.57 W/(m K) of tunnelling, which was calculated again with the walls' scattering added to the modes' widths. Of the heat in those grains, tunnelling aside, half is carried below 68 cm⁻¹ and nine tenths below 683, and the lowest three branches carry 36%. With tunnelling, the conductivity within such a grain is 1.66 W/(m K) along a, 0.83 along b and 0.86 along c. Tunnelling isn't calculated again for the mean values without four-phonon scattering and with one isotope of each element, but is held at 0.57 W/(m K).", "By the fitted force constants, the lowest optical mode at Γ is 40 cm⁻¹, moving the atoms mostly along a, with 61% of its kinetic energy on Mo (45% on Mo1 and 16% on Mo2) and 31% on O (12% on O4 and 11% on O5); and the lowest mode of the waves that double the cell, at q = (0, 0, 1/2), is 22 cm⁻¹, moving the atoms mostly along b, with 54% of its kinetic energy on Mo (29% on Mo2 and 25% on Mo1), 34% on O and 13% on Na. Under 40 cm⁻¹ the fit can be off by tens of cm⁻¹, and can hide a weak instability. A mode can be low because its atoms are heavy, so these shares needn't show which atom is held most loosely.", "At 600 K its phonons are strongly damped. Heat then also shifts their frequencies, which is left out, and can change the value by a third or more.", "A separate calculation of its harmonic spectrum, by frozen waves, found no imaginary mode at its own wavevectors.", "The remaining notes are on the crystal's structure and ground state.", "Learned potentials relaxed some other structures of this formula and put them higher, and DFT didn't calculate them, so one may still be lower."]}, "run_times": {"this_property": ["Drawing of randomly displaced supercells: 3 s on 4 vCPUs (Intel Xeon).", "r²SCAN single point, 40 runs: from 10 s (132 atoms, 1 k-point) to 1.9 min (220 atoms, 4 k-points) on 16 vCPUs, summing to 23 min.", "r²SCAN DFPT permittivity and Born charges with their ground state (44 atoms, 16 k-points, further k-points of its own for the field's response): 43 s on 16 vCPUs (Intel Xeon).", "phono3py and FourPhonon, phonon Boltzmann transport with three-phonon scattering and randomly sampled four-phonon processes, after a fit of force constants to given forces (44 atoms, 90 three-phonon q-points): 9.9 min on 16 vCPUs (Intel Xeon).", "Together these used 8.9 vCPU-hours."]}}